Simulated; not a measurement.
{"formula": "Hf2AuC", "space_group": "Cmcm", "property": "orbital make-up of the electronic states", "method": {"name": "r²SCAN, with Löwdin's projections of the states", "program": "our DFT code", "known_error": "In our tests on 61 crystals, our DFT code and VASP agreed within 0.05 eV on a centre and 1 point on a share nine times in ten, but another choice of orbitals often changes a share by 10 to 60% of itself, and typically moves a centre by 0.1 eV, or by 0.3 for an early metal's d and 0.7 for a metal's p."}, "notes": ["Our DFT code projects the states on free atoms' orbitals, made orthogonal by Löwdin's method, and our own script averages over energy, so counts and shares are approximate.", "A shell's centre is the mean energy of the middle 80% of its filled states, over all its element's atoms, and its marks are the means around their 10% and 90% points. Its count includes its share of the bonds, so a formally empty shell has one too.", "Energies are from the Fermi level, and states are counted down to −12 eV, or −17 for Hf 5d and C 2p. A shell may have gaps between its marks, so its centre is a mean and needn't be a level. Weight in a distant band can pull a mark far out, and the centre too.", "Densities of states are of both spins, and are converged to about 5%, except beside narrow peaks and in dips. Those at the Fermi level are averaged over about 0.1 eV, so beside a steep edge they take in its tail.", "The rest of the states lies in shells that aren't named, such as most elements' outer s, or in no orbital, as between the atoms. Most metals' empty p shells aren't projected on, so their neighbours' counts and shares take in part of that weight.", "These states are calculated without spin–orbit coupling, which would split Au 5d and Hf 5d."], "values": {"filled_shells": {"Hf 5d": {"electrons_per_atom": 2.9, "centre_eV": -2.93, "lower_mark_eV": null, "upper_mark_eV": -0.4}, "Au 5d": {"electrons_per_atom": 9.5, "centre_eV": -5.0, "lower_mark_eV": -6.3, "upper_mark_eV": -3.4}, "C 2p": {"electrons_per_atom": 3.4, "centre_eV": -3.42, "lower_mark_eV": -5.4, "upper_mark_eV": -2.1}}, "states_at_the_fermi_level_per_eV_per_atom": 0.5, "mean_states_per_eV_per_atom_in_ranges_from_the_fermi_level": {"−1.5 to 0 eV": 0.49, "−0.3 to 0 eV": 0.43, "0 to 0.3 eV": 0.44, "0 to 1.5 eV": 0.35}, "shares_at_the_fermi_level_percent": {"Hf 5d": 74, "C 2p": 6, "Au 5d": 5, "the rest": 16}, "states_at_the_fermi_level_per_eV_per_atom_of_its_element": {"Hf 5d": 0.73, "Au 5d": 0.09, "C 2p": 0.11}}, "structure": {"cell": {"a": 3.23, "b": 17.178, "c": 4.624}, "sites": [["Hf", "4c", 0, 0.1046, 0.25], ["Hf", "4c", 0, 0.2895, 0.25], ["Au", "4c", 0, 0.4549, 0.25], ["C", "4c", 0, 0.6971, 0.25]], "relaxed_in": "r²SCAN", "starting_structure": "a calculated one from the Open Quantum Materials Database"}, "ground_state": {"method": "r²SCAN", "program": "our DFT code", "energy_above_hull_meV_per_atom": 5, "magnetic_order": "none"}, "notes_on_the_results": {"notes": ["Part of Hf 5d lies far down, among the s bands, which pull its lower mark down to −7.9 eV, so that isn't given as a value.", "Within 1.5 eV of the Fermi level the density of states, per eV and atom and averaged over about 0.1 eV, is highest (0.80) at −0.55 eV. It stays above half of that from −1.08 to −0.28 eV. Within 1.5 eV of the Fermi level it is lowest (0.13) at the lower end of that range."]}, "run_times": {"this_property": ["Our DFT code, r²SCAN single point with density of states (8 atoms, 968 k-points, 6,174-point k-mesh for the density of states): 48 s on 16 vCPUs (AMD EPYC)."]}}